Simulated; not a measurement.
{"formula": "SrRhIrAs2", "space_group": "I-4m2", "property": "Bader charges", "method": {"name": "r²SCAN, with Bader's analysis of the density", "program": "our DFT code", "known_error": "In our tests on over 100 crystals, our DFT code's and VASP's mean charges of an element differed by 0.01 e in the median, and by about 0.3 e at most, in perchlorates, where our DFT code's match a calculation with all the electrons."}, "notes": ["A Bader charge is not an oxidation state: in a salt it's usually smaller, and in an alloy it also counts how the atoms share the space.", "Our own script averages the atoms' charges, and gives any maximum of the density on a bond between two like atoms of a non-metal or metalloid to those atoms.", "Electrons between the atoms, as in an electride, count as an atom's unless the density has a maximum there.", "The values leave out spin–orbit coupling."], "values": {"mean_charges_e": {"Sr": 1.42, "Rh": -0.23, "Ir": -0.54, "As": -0.32}, "mean_basin_volumes_Å3": {"Sr": 19.2, "Rh": 17.7, "Ir": 20.8, "As": 21.4}}, "structure": {"cell": {"a": 4.042, "c": 12.282}, "sites": [["Sr", "2a", 0, 0, 0], ["Rh", "2c", 0, 0.5, 0.25], ["Ir", "2d", 0, 0.5, 0.75], ["As", "4e", 0, 0, 0.3633]], "relaxed_in": "r²SCAN", "starting_structure": "a calculated one from the Alexandria database"}, "ground_state": {"method": "r²SCAN", "program": "our DFT code", "energy_above_hull_meV_per_atom": 7, "magnetic_order": "none"}, "run_times": {"this_property": ["Our DFT code, r²SCAN single point with Bader charges (5 atoms, 864 k-points): 18 s on 4 vCPUs (AMD EPYC)."]}}